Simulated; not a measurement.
{"formula": "Na3TcCl7", "space_group": "Cm", "property": "altermagnetism and spin splitting", "method": {"name": "r²SCAN+rVV10", "program": "dft", "known_error": "Its classing of a given order agreed with a second analysis for all 137 antiferromagnets in our tests, so it is as sure as the calculated order and structure."}, "notes": ["The remaining notes are on the crystal's structure and ground state.", "Without a U, the gap in r²SCAN+rVV10 of a compound with moments on an open d shell can be several times too narrow.", "r²SCAN+rVV10 can choose the wrong magnetic order, or give one to a crystal that really has none."], "values": {"is_altermagnet": false, "largest_spin_moment_within_a_sphere_μB": 2.06}, "structure": {"cell": {"a": 10.66, "b": 8.549, "c": 6.602, "beta": 94.81}, "sites": [["Na", "2a", 0, 0, 0], ["Na", "4b", 0.172, 0.2682, 0.4744], ["Tc", "2a", 0.657, 0, 0.9721], ["Cl", "2a", 0.0748, 0, 0.3899], ["Cl", "2a", 0.5316, 0, 0.2486], ["Cl", "2a", 0.7928, 0, 0.6965], ["Cl", "4b", 0.03, 0.3045, 0.8035], ["Cl", "4b", 0.2884, 0.3042, 0.1246]], "relaxed_in": "r²SCAN+rVV10", "starting_structure": "a calculated one from the Alexandria database"}, "ground_state": {"method": "r²SCAN+rVV10", "program": "dft", "energy_above_hull_meV_per_atom": 79, "magnetic_order": "antiferromagnetic"}, "notes_on_the_results": {"notes": ["In the calculated order, spins are opposed in all of the Tc–Tc pairs at 6.60 Å and in all at 6.83 Å. The real crystal's pattern can be another.", "It isn't an altermagnet, since a translation takes one spin's atoms to the other's, which makes the two spins' bands the same at every k-point. None of the orders that were searched is one."]}}